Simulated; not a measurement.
{"formula": "Eu5Zr3S12", "space_group": "P-62m", "property": "relaxed structure and formation energy", "method": {"name": "r²SCAN", "program": "dft", "known_error": "On compounds other than oxides and halides in our tests, it missed measured formation enthalpies by 0.06 eV per atom and volumes by 1.6% on average. Its competing phases and elements may have used any of our builds. Put on one zero, their energies agreed within 0.13 meV per atom in nine of ten, but about one magnetic run in fifty ended in another state."}, "notes": ["A learned potential took the relaxation's first steps, and DFT finished it. No distortion of lower symmetry was looked for, except any that an order of spins or orbitals brings, so the crystal may be unstable against one.", "The hull is built from a list of measured and predicted phases of these elements, in the same method. Most of those were relaxed by a learned potential and then loosely by DFT, which in a few left the potential's cell as it was.", "In our tests the cohesive energies of 22 transition metals missed by 0.4 eV per atom on average, and a compound carries its elements' errors in proportion.", "A label such as Eu1 counts that element's sites, in the structure's order.", "Our list of phases has no other structure of this formula, so none was compared.", "r²SCAN can make the volume of a compound of divalent Eu 5% too small.", "r²SCAN can choose the wrong magnetic order in a metal."], "caution": "Some of these results are doubtful; see the notes after them.", "structure": {"cell": {"a": 11.714, "c": 3.915}, "sites": [["Eu", "2c", "1/3", "2/3", 0], ["Eu", "3f", 0.2866, 0, 0], ["Zr", "3g", 0.6745, 0, 0.5], ["S", "3f", 0.5327, 0, 0], ["S", "3f", 0.8221, 0, 0], ["S", "6k", 0.196, 0.4477, 0.5]], "relaxed_in": "r²SCAN", "before_relaxation": {"source": "a calculated one from the Materials Project", "space_group": "P-62m", "cell": {"a": 11.732, "c": 3.916}, "sites": [["Eu", "2c", "1/3", "2/3", 0], ["Eu", "3f", 0.287, 0, 0], ["Zr", "3g", 0.6751, 0, 0.5], ["S", "3f", 0.5331, 0, 0], ["S", "3f", 0.8223, 0, 0], ["S", "6k", 0.1963, 0.4476, 0.5]]}}, "values": {"formation_energy_eV_per_atom": -2.132, "energy_above_hull_meV_per_atom": 0, "cohesive_energy_eV_per_atom": 5.3, "band_gap_eV": 0.0, "states_at_fermi_level_per_eV_per_atom": 0.94, "unenhanced_sommerfeld_coefficient_mJ_per_K2_per_mol_of_atoms": 2.21, "density_g_per_cm3": 5.06, "volume_Å3_per_atom": 23.26, "magnetic_order": "ferromagnetic", "kind_of_order_is_decided_in_this_method": false, "net_moment_μB_per_formula_unit": 33.0, "dimensions_of_bonding": 3, "is_polar": false, "nearest_neighbours_Å": {"Zr–S": 2.55, "Eu–S": 2.88}, "neighbours": {"Eu1": "9 S (6 at 2.98 and 3 at 3.40 Å)", "Eu2": "7 S (1 at 2.88, 4 at 2.89 and 2 at 2.94 Å)", "Zr": "6 S (2 at 2.55, 2 at 2.57 and 2 at 2.61 Å) [ZrS₆ octahedron, angles 82 to 99°]", "S1": "2 Zr at 2.57 Å (99° apart) and 3 Eu (1 at 2.88 and 2 at 3.40 Å)", "S2": "2 Zr at 2.61 Å (97° apart) and 2 Eu at 2.94 Å", "S3": "1 Zr at 2.55 Å and 4 Eu (2 at 2.89 and 2 at 2.98 Å)"}, "shortest_distances_of_other_pairs_Å": {"Eu–Eu": 3.91, "Zr–Zr": 3.91}, "lowest_mixture_of_other_formulas": [{"formula": "EuZrS3", "space_group": "Pnma", "share_of_atoms": 0.688, "formation_energy_eV_per_atom": -2.096, "structure_is_from": "the Materials Project"}, {"formula": "Eu3S4", "space_group": "I-43d", "share_of_atoms": 0.263, "formation_energy_eV_per_atom": -2.19, "structure_is_from": "the Materials Project"}, {"formula": "ZrS3", "space_group": "P2_1/m", "share_of_atoms": 0.05, "formation_energy_eV_per_atom": -1.418, "structure_is_from": "the Materials Project"}], "energy_above_that_mixture_meV_per_atom": -45}, "notes_on_the_results": {"notes": ["The states at the Fermi level are averaged over about 0.1 eV. Its bands overlap so little that this average may be what gives it most of them, so they and the Sommerfeld coefficient are only rough.", "Through its 9 S, Eu1 shares faces with 5 Eu, edges with 6 Zr, and corners with 9 Eu. Through its 7 S, Eu2 shares faces with 2 Eu, edges with 2 Eu and 4 Zr, and corners with 6 Eu and 2 Zr. Through its 6 S, Zr shares edges with 8 Eu and 2 Zr, and corners with 2 Eu.", "The formation energy is relative to distorted bcc Eu (antiferromagnetic in r²SCAN), ω-Zr (lower in r²SCAN than its usual form) and orthorhombic S₈.", "The relaxed crystal is itself among the listed phases, one from the Materials Project, and the Materials Project or the COD lists a sample in its space group.", "The magnetic order is undecided, since the lowest states are too close to rank with confidence.", "A non-collinear magnetic order, of which none was calculated, is likely to be lower.", "It has no gap, as the valence and conduction bands overlap, by at least 0.10 eV. r²SCAN puts europium's filled 4f states too high, which often closes a gap, and then makes its magnetic order unreliable. In that functional the crystal's electrons nearly fill whole bands, so the real one may well be a semiconductor."]}, "run_times": {"relaxation_and_ground_state": ["r²SCAN single point, 2 runs (20 atoms, spin-polarised): 57 s (24 k-points) and 63 s (72 k-points, light settings) on 4 vCPUs (AMD EPYC).", "r²SCAN single point, 13 runs (spin-polarised): from 24 s (20 atoms, 72 k-points, light settings) to 6.0 min (40 atoms, 80 k-points, light settings) on 16 vCPUs (AMD EPYC), summing to 24 min.", "r²SCAN single point (40 atoms, 288 k-points, spin-polarised): 4.9 min on 32 vCPUs (AMD EPYC).", "r²SCAN relaxation (20 atoms, 160 k-points, spin-polarised, 5 steps): 59 s on 16 vCPUs (AMD EPYC).", "r²SCAN single point, 7 runs (spin-polarised, light settings): from 91 s (20 atoms, 160 k-points) to 23 min (40 atoms, 80 k-points) on 16 vCPUs (AMD EPYC), summing to 73 min.", "r²SCAN single point, 2 runs (80 atoms, spin-polarised): 22 min (144 k-points) and 2.3 h (48 k-points, light settings) on 32 vCPUs (AMD EPYC).", "r²SCAN single point, with its SCF unconverged, 2 runs (spin-polarised, light settings): 9.2 min (20 atoms, 72 k-points) and 53 min (80 atoms, 48 k-points) on 16 vCPUs (AMD EPYC).", "r²SCAN single point with band energies, 2 runs (20 atoms, 576 k-points, spin-polarised): 87 s (bands at 3 k-points) and 2.6 min (bands at 75 k-points) on 16 vCPUs (AMD EPYC).", "Together these used 131 vCPU-hours."]}}